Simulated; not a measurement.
{"title": "SiHCl₃(g) + H* → SiHCl₂* + HCl(g), at a surface Ge atom on H-covered Ge(110)", "sort": "exchange with a surface group", "process": "epitaxy on Ge from the vapour, or its doping, pretreatment or contamination", "equation": "SiHCl₃(g) + H* → SiHCl₂* + HCl(g)", "surface": "H-covered Ge(110): unreconstructed. Each dangling bond bears H. The site is a surface Ge atom. In the equation, * marks a group on the surface.", "molecules": ["trichlorosilane"], "series": [{"series": "exchange with a surface group, as the reaction changes (crystal: Ge; face: (110); cover of the other sites: H; at a surface Ge atom)", "what_changes": "the reaction", "here": "SiHCl₃(g) + H* → SiHCl₂* + HCl(g)"}, {"series": "exchange with a surface group, as the crystal changes (reaction: SiHCl₃(g) + H* → SiHCl₂* + HCl(g); face: (110); cover of the other sites: H)", "what_changes": "the crystal", "here": "Ge, at a surface Ge atom"}, {"series": "exchange with a surface group, as the face changes (reaction: SiHCl₃(g) + H* → SiHCl₂* + HCl(g); crystal: Ge; cover of the other sites: H; at a surface Ge atom)", "what_changes": "the face", "here": "(110)"}], "method": {"slab": "The slab has 5 atomic layers, and was built at the bulk's r²SCAN+rVV10 lattice constants. Its lowest layer is held, as is the underside's ending of H. The top's reconstruction and cover were chosen, and weren't tested against others. For this record DFT relaxed all but the 24 held atoms of the slab's 84 (Ge₆₀H₂₄), in a periodic cell of 12.00 by 11.31 Å at 90° (1.36 nm²) that is 27.5 Å high.", "dft": "Plane-wave PAW DFT in our DFT code, with a cutoff of 510 eV (around which the plane waves fade out), a 2×2 mesh of k-points shifted from Γ by 0.5 and 0.5 of a step, Gaussian smearing of 0.02 eV and a dipole correction. Each gas is one molecule in a box, at the same cutoff. Structures were converged on r²SCAN+rVV10's own forces, to 0.03 eV/Å unless a doubt says otherwise, by our optimiser, in which a learned potential only chooses the next point. Each energy is then a single point with a search for lower electronic states, magnetic ones included. The values in HSE06-D3(BJ), rev-vdW-DF2, RPBE and ωB97M-V are such single points on r²SCAN+rVV10's structures, and not those methods' own minima or saddles. RPBE has no dispersion term, so can put a state that dispersion binds, as it does a large adsorbed molecule, far too high.", "search": "Paths were searched with the potential PET-MAD (PET-MAD-S 1.6, learned from r²SCAN without spin), with D3(BJ) added. From 2 choices of reacting atoms it relaxed 112 poses with the bonds half made, tried to climb from 16 of them to saddles, and drove the bonds from 10 other starts, and found 17 paths, repeats included. The choices were of these sorts: the two bonds swap partners; the molecule's Si atom gives one of its own H atoms to the leaving group, and takes the surface's. 3 of the lowest paths were then tried in DFT. The record gives one that runs downhill from the gas if there is one, and otherwise the lowest, preferring those without side reactions. Each saddle has a negative curvature in DFT, and was followed down on both sides. A lower path, or another reaction altogether, may exist. Any barrier between the gas and the path's start wasn't searched for in DFT.", "clusters": "A value “on a cluster” is the slab's in ωB97M-V, plus the named method's less ωB97M-V's on H11Cl3Ge4Si, which is cut from each structure around the reacting atoms, with H on its 7 cut bonds. A gas is its own cluster. Those runs are our DFT code's, all-electron and scalar-relativistic, with the functionals in x2c-TZVPPall with added diffuse functions, and with no counterpoise correction. CCSD(T) is on restricted Hartree–Fock orbitals, with a frozen core and frozen natural orbitals, in x2c-TZVPPall, and MP2 adds the step to x2c-QZVPPall with diffuse functions, without extrapolating. Whatever the cluster leaves out, such as most of a molecule's binding by dispersion, stays the hybrid's. As a test of the cut, the change from r²SCAN+rVV10 to ωB97M-V in the barrier differs by 0.00 eV between cluster and slab, or 0% of that value.", "zero_point_terms": "They are harmonic, from the vibrations of 12 atoms at and around the reacting bonds, with all the others held. Each is for r²SCAN+rVV10's own states, and needn't suit a method whose value is between others.", "warnings": "The optimiser's points go through the program's interface for dynamics, which can warn of a trajectory's energy whenever the search jumps to an unrelated structure. A real change of electronic state at a given structure shows against its single point, and is then listed as a doubt."}, "known_errors": ["This sort of step hasn't been checked against measurements. Where 17 of our saddles' energies from the gas were set against experiments, mostly for small molecules on silicon and metals, r²SCAN+rVV10 was off by 0.38 eV on average (70% of their mean size), and too low in 16. On the same structures the error was 0.30 eV (55%) in rev-vdW-DF2, 0.28 eV (51%) in RPBE.", "In 94 random steps of this kind, a second search with two to four times the tries found a path more than 0.1 eV lower, or one with no barrier, in 6, where barriers averaged 1.0 eV. Six slower ones hadn't ended, and neither search can find a mechanism that wasn't among its routes.", "On our structures, mostly of non-metals, VASP's single points repeated 133 of r²SCAN+rVV10's barriers to 0.008 eV on average (1% of their mean size), and 159 reaction energies to 0.012 eV (1%). A finer k-mesh moved such values by under 0.01 eV on average (under 1%), and by 0.17 eV at most.", "Energies are electronic ones, extrapolated to no smearing, with no zero-point, thermal or entropy terms and no spin–orbit coupling. They hold for this slab and coverage, and the slab's size wasn't varied for this case."], "reacting_bonds": {"site_and_mechanism": "the two bonds swap partners", "bonds_to_form": ["Si85–Ge8", "Cl86–H83"], "bonds_to_break": ["Si85–Cl86", "Ge8–H83"]}, "outcome": "One saddle was found on the path.", "values": [{"quantity": "barrier", "definition": "The energy of the saddle less that of the path's start.", "eV": {"r²SCAN+rVV10": 2.2, "CCSD(T) on a cluster": 2.55, "HSE06-D3(BJ)": 2.18, "rev-vdW-DF2": 2.04, "RPBE": 2.48, "ωB97M-V": 2.55}, "agreement": "The slab's 4 methods with dispersion span 0.51 eV, or 23% of r²SCAN+rVV10's value.", "zero_point_term_to_add_eV": {"r²SCAN+rVV10": -0.07}}, {"quantity": "saddle's energy from the gas", "definition": "The energy of the saddle less that of the reactants apart. It's negative where the saddle lies below the gas's level.", "eV": {"r²SCAN+rVV10": 1.93, "CCSD(T) on a cluster": 2.24, "HSE06-D3(BJ)": 1.79, "rev-vdW-DF2": 1.78, "RPBE": 2.63, "ωB97M-V": 2.23}, "agreement": "The slab's 4 methods with dispersion agree on the sign, and span 0.45 eV, or 23% of r²SCAN+rVV10's value. RPBE, without dispersion, has the same sign as r²SCAN+rVV10.", "zero_point_term_to_add_eV": {"r²SCAN+rVV10": -0.06}}, {"quantity": "reverse barrier", "definition": "The energy of the saddle less that of the path's end.", "eV": {"r²SCAN+rVV10": 1.51, "CCSD(T) on a cluster": 1.89, "HSE06-D3(BJ)": 1.65, "rev-vdW-DF2": 1.44, "RPBE": 1.68, "ωB97M-V": 1.84}, "agreement": "The slab's 4 methods with dispersion span 0.40 eV, or 26% of r²SCAN+rVV10's value.", "zero_point_term_to_add_eV": {"r²SCAN+rVV10": -0.05}}, {"quantity": "largest rise", "definition": "Each method's own largest rise from one state to a later one, between the reactants and the products, among the states that it calculated. In r²SCAN+rVV10 it's from the path's start to the saddle.", "eV": {"r²SCAN+rVV10": 2.2, "CCSD(T) on a cluster": 2.55, "HSE06-D3(BJ)": 2.18, "rev-vdW-DF2": 2.04, "RPBE": 2.63, "ωB97M-V": 2.55}, "agreement": "The slab's 4 methods with dispersion span 0.51 eV, or 23% of r²SCAN+rVV10's value.", "zero_point_term_to_add_eV": {"r²SCAN+rVV10": -0.07}}, {"quantity": "adsorption energy", "definition": "The energy of the path's start less that of the reactants apart. It's negative where the gas binds, before it reacts. Only places near the reacting sites were searched.", "eV": {"r²SCAN+rVV10": -0.27, "CCSD(T) on a cluster": -0.31, "HSE06-D3(BJ)": -0.39, "rev-vdW-DF2": -0.26, "RPBE": 0.15, "ωB97M-V": -0.32}, "agreement": "The slab's 4 methods with dispersion agree on the sign, and span 0.13 eV, or 48% of r²SCAN+rVV10's value. RPBE, without dispersion, has the opposite sign to r²SCAN+rVV10.", "zero_point_term_to_add_eV": {"r²SCAN+rVV10": 0.01}}, {"quantity": "reaction energy", "definition": "The energy of the products apart less that of the reactants apart. It's negative where the step releases energy. The surface after was relaxed from this path's end, and may not be in its lowest form.", "eV": {"r²SCAN+rVV10": 0.64, "CCSD(T) on a cluster": 0.57, "HSE06-D3(BJ)": 0.39, "rev-vdW-DF2": 0.55, "RPBE": 0.92, "ωB97M-V": 0.62}, "agreement": "The slab's 4 methods with dispersion agree on the sign, and span 0.25 eV, or 39% of r²SCAN+rVV10's value. RPBE, without dispersion, has the same sign as r²SCAN+rVV10.", "zero_point_term_to_add_eV": {"r²SCAN+rVV10": -0.04}}, {"quantity": "reaction energy to the lowest product found", "definition": "The same equation's energy, to the lowest product of a separate search over sites and conformers, which a learned potential proposed and DFT relaxed. No path to that product was calculated. This case's series take this value. In it Ge8 is bonded to Si85, Ge5, Ge4 and Ge20; H83 is bonded to Si85; Si85 is bonded to H83, Cl88, Cl87 and Ge8.", "eV": {"r²SCAN+rVV10": 0.52, "HSE06-D3(BJ)": 0.28, "rev-vdW-DF2": 0.45, "RPBE": 0.87, "ωB97M-V": 0.48}, "agreement": "The slab's 4 methods with dispersion agree on the sign, and span 0.24 eV, or 46% of r²SCAN+rVV10's value. RPBE, without dispersion, has the same sign as r²SCAN+rVV10."}, {"quantity": "reaction energy before anything leaves", "definition": "The energy of the path's end less that of the reactants apart.", "eV": {"r²SCAN+rVV10": 0.42, "CCSD(T) on a cluster": 0.35, "HSE06-D3(BJ)": 0.14, "rev-vdW-DF2": 0.34, "RPBE": 0.95, "ωB97M-V": 0.39}, "agreement": "The slab's 4 methods with dispersion agree on the sign, and span 0.28 eV, or 67% of r²SCAN+rVV10's value. RPBE, without dispersion, has the same sign as r²SCAN+rVV10.", "zero_point_term_to_add_eV": {"r²SCAN+rVV10": -0.01}}, {"quantity": "desorption energy of what leaves", "definition": "The energy of the products apart less that of the path's end. It includes the surface's relaxation afterwards, and no barrier to it was searched for.", "eV": {"r²SCAN+rVV10": 0.22, "CCSD(T) on a cluster": 0.22, "HSE06-D3(BJ)": 0.25, "rev-vdW-DF2": 0.21, "RPBE": -0.04, "ωB97M-V": 0.23}, "agreement": "The slab's 4 methods with dispersion agree on the sign, and span 0.04 eV, or 18% of r²SCAN+rVV10's value. RPBE, without dispersion, has the opposite sign to r²SCAN+rVV10.", "zero_point_term_to_add_eV": {"r²SCAN+rVV10": -0.04}}], "rate_constants": {"about": "log₁₀ of rates in s⁻¹ over one saddle at one site, by harmonic transition-state theory. Each takes its method's energies, and r²SCAN+rVV10's quantum vibrations of the atoms that the zero-point terms cover, with those under 50 cm⁻¹ raised to that. The spread is that of the methods with dispersion. It isn't the whole error, since tunnelling, other paths, anharmonic motion and the other atoms' entropy are left out. None is given where a barrier is too low for the theory, or from a molecule that the method binds by under 3kT. They haven't been checked against measurements, and aren't rates of growth or etching.", "tables": [{"of": "From the gas over the saddle. It's for a free site and an ideal gas at 1 Torr, and holds while adsorbed molecules mostly desorb again. None is given where they would mostly fill the site.", "rates": [{"celsius": 300, "log10_per_second": {"r²SCAN+rVV10": -15.2, "CCSD(T) on a cluster": -17.9, "HSE06-D3(BJ)": -14.0, "rev-vdW-DF2": -13.9, "RPBE": -21.4, "ωB97M-V": -17.9}, "spread_in_decades": 4.0}, {"celsius": 400, "log10_per_second": {"r²SCAN+rVV10": -12.6, "CCSD(T) on a cluster": -14.9, "HSE06-D3(BJ)": -11.6, "rev-vdW-DF2": -11.5, "RPBE": -17.9, "ωB97M-V": -14.9}, "spread_in_decades": 3.4}, {"celsius": 500, "log10_per_second": {"r²SCAN+rVV10": -10.7, "CCSD(T) on a cluster": -12.7, "HSE06-D3(BJ)": -9.8, "rev-vdW-DF2": -9.7, "RPBE": -15.2, "ωB97M-V": -12.6}, "spread_in_decades": 3.0}]}, {"of": "From the path's start over the saddle. The molecule can desorb instead, so this doesn't rank gases by how readily they react.", "rates": [{"celsius": 300, "log10_per_second": {"r²SCAN+rVV10": -6.1, "CCSD(T) on a cluster": -9.2, "HSE06-D3(BJ)": -6.0, "rev-vdW-DF2": -4.7, "RPBE": null, "ωB97M-V": -9.2}, "spread_in_decades": 4.5}, {"celsius": 400, "log10_per_second": {"r²SCAN+rVV10": -3.3, "CCSD(T) on a cluster": -6.0, "HSE06-D3(BJ)": -3.2, "rev-vdW-DF2": -2.1, "RPBE": null, "ωB97M-V": -6.0}, "spread_in_decades": 3.9}, {"celsius": 500, "log10_per_second": {"r²SCAN+rVV10": -1.2, "CCSD(T) on a cluster": -3.5, "HSE06-D3(BJ)": -1.1, "rev-vdW-DF2": -0.2, "RPBE": null, "ωB97M-V": -3.5}, "spread_in_decades": 3.3}]}, {"of": "Backwards from the path's end over the saddle. The molecule can desorb instead, so this doesn't rank gases by how readily they react.", "rates": [{"celsius": 300, "log10_per_second": {"r²SCAN+rVV10": -1.0, "CCSD(T) on a cluster": -4.4, "HSE06-D3(BJ)": -2.3, "rev-vdW-DF2": -0.4, "RPBE": null, "ωB97M-V": -4.0}, "spread_in_decades": 4.0}, {"celsius": 400, "log10_per_second": {"r²SCAN+rVV10": 0.8, "CCSD(T) on a cluster": -2.0, "HSE06-D3(BJ)": -0.2, "rev-vdW-DF2": null, "RPBE": null, "ωB97M-V": -1.6}}, {"celsius": 500, "log10_per_second": {"r²SCAN+rVV10": null, "CCSD(T) on a cluster": null, "HSE06-D3(BJ)": 1.3, "rev-vdW-DF2": null, "RPBE": null, "ωB97M-V": null}}]}]}, "states": {"about": "All of these are r²SCAN+rVV10's, unless a key names another method. An atom's number is its place in the cell, and a bonded neighbour is any atom within about 1.3 times the sum of the covalent radii, which at a saddle can be a mere contact. Energies count from the surface before the step, with any arriving gas far away. An imaginary wavenumber is from DFT's curvature along a direction that the optimiser's model gave, so its size is a lower limit. Stiff vibrations are the harmonic ones above 1300 cm⁻¹, of the atoms around the reacting bonds alone. Bader's charges are left out where their basins were doubtful, and on a slab with covalent bonds between like atoms, where their signs can mislead. Löwdin's are on another scale, and are too positive by the electrons that their orbitals miss, as their mean shows. A slab's gap and edges are those of the whole thin slab at its k-points, surface states and underside included, so they aren't the material's own. Those points omit Γ, so they can overstate even the slab's gap, and serve only to compare states. Where a molecule has no bound empty level, its LUMO is a state of its box. The dipole is the whole cell's, and is positive where its positive end is on top.", "in_order": [{"state": "the surface before the step", "is": "a minimum", "lengths_Å": {"Ge8–H83": 1.54}, "stiff_vibrations_per_cm": [2039, 2039, 2045], "bonded_neighbours_Å": {"Ge8": "H83 1.54, Ge5 2.43, Ge4 2.43, Ge20 2.44", "H83": "Ge8 1.54"}, "loewdin_charges_e": {"Ge8": 0.09, "H83": -0.02, "mean of all atoms": 0.03}, "gap_eV": {"r²SCAN+rVV10": 2.12, "HSE06-D3(BJ)": 2.48}, "band_edges_from_the_vacuum_eV": {"r²SCAN+rVV10": {"highest_filled": -4.96, "lowest_empty": -2.84}, "HSE06-D3(BJ)": {"highest_filled": -5.13, "lowest_empty": -2.65}}, "dipole_e_Å": 0.01}, {"state": "the arriving gas", "is": "a molecule of SiHCl₃", "lengths_Å": {"Si85–Cl86": 2.03}, "stiff_vibrations_per_cm": [2303], "bonded_neighbours_Å": {"Si85": "H89 1.47, Cl88 2.03, Cl86 2.03, Cl87 2.03", "Cl86": "Si85 2.03"}, "loewdin_charges_e": {"Si85": 1.09, "Cl86": -0.22, "mean of all atoms": 0.07}, "homo_lumo_gap_eV": {"r²SCAN+rVV10": 7.45, "HSE06-D3(BJ)": 8.21}}, {"state": "the path's start", "is": "a minimum", "energy_eV": -0.27, "lengths_Å": {"Si85–Ge8": 4.28, "Cl86–H83": 3.09, "Si85–Cl86": 2.03, "Ge8–H83": 1.54}, "stiff_vibrations_per_cm": [2043, 2045, 2062, 2292], "bonded_neighbours_Å": {"Ge8": "H83 1.54, Ge20 2.43, Ge4 2.43, Ge5 2.43", "H83": "Ge8 1.54", "Si85": "H89 1.47, Cl88 2.03, Cl87 2.03, Cl86 2.03", "Cl86": "Si85 2.03"}, "loewdin_charges_e": {"Ge8": 0.1, "H83": -0.05, "Si85": 1.07, "Cl86": -0.22, "mean of all atoms": 0.03}, "gap_eV": {"r²SCAN+rVV10": 2.12, "HSE06-D3(BJ)": 2.48}, "dipole_e_Å": -0.09}, {"state": "the saddle", "is": "a saddle", "energy_eV": 1.93, "lengths_Å": {"Si85–Ge8": 2.76, "Cl86–H83": 1.79, "Si85–Cl86": 2.75, "Ge8–H83": 1.9}, "angles_deg": {"Cl86–Si85–Ge8": 80, "H83–Ge8–Si85": 36, "Si85–Cl86–H83": 36, "Ge8–H83–Cl86": 149}, "imaginary_wavenumber_per_cm": 727, "stiff_vibrations_per_cm": [1371, 2068, 2081, 2230], "bonded_neighbours_Å": {"Ge8": "H83 1.90, Ge5 2.44, Ge4 2.45, Ge20 2.47, Si85 2.76", "H83": "Si85 1.67, Ge8 1.90", "Si85": "H89 1.48, H83 1.67, Cl87 2.03, Cl88 2.04, Ge8 2.76", "Cl86": "none"}, "loewdin_charges_e": {"Ge8": 0.09, "H83": 0.07, "Si85": 0.94, "Cl86": -0.44, "mean of all atoms": 0.03}, "gap_eV": {"r²SCAN+rVV10": 1.77, "HSE06-D3(BJ)": 2.14}, "dipole_e_Å": -0.53}, {"state": "the path's end", "is": "a minimum", "energy_eV": 0.42, "lengths_Å": {"Si85–Ge8": 2.39, "Cl86–H83": 1.29, "Si85–Cl86": 4.58, "Ge8–H83": 4.45}, "stiff_vibrations_per_cm": [2053, 2068, 2229, 2834], "bonded_neighbours_Å": {"Ge8": "Si85 2.39, Ge5 2.44, Ge4 2.45, Ge20 2.46", "H83": "Cl86 1.29", "Si85": "H89 1.48, Cl88 2.05, Cl87 2.08, Ge8 2.39", "Cl86": "H83 1.29"}, "loewdin_charges_e": {"Ge8": -0.06, "H83": 0.26, "Si85": 0.79, "Cl86": -0.2, "mean of all atoms": 0.03}, "gap_eV": {"r²SCAN+rVV10": 2.1, "HSE06-D3(BJ)": 2.46}, "dipole_e_Å": -0.26}, {"state": "the surface after the step", "is": "a minimum", "lengths_Å": {"Si85–Ge8": 2.39}, "stiff_vibrations_per_cm": [2056, 2059, 2226], "bonded_neighbours_Å": {"Ge8": "Si85 2.39, Ge5 2.44, Ge4 2.45, Ge20 2.46", "Si85": "H89 1.48, Cl88 2.05, Cl87 2.06, Ge8 2.39"}, "loewdin_charges_e": {"Ge8": -0.06, "Si85": 0.81, "mean of all atoms": 0.03}, "gap_eV": {"r²SCAN+rVV10": 2.1, "HSE06-D3(BJ)": 2.46}, "band_edges_from_the_vacuum_eV": {"r²SCAN+rVV10": {"highest_filled": -5.24, "lowest_empty": -3.14}, "HSE06-D3(BJ)": {"highest_filled": -5.43, "lowest_empty": -2.97}}, "dipole_e_Å": -0.2}, {"state": "the leaving gas", "is": "a molecule of HCl", "lengths_Å": {"Cl86–H83": 1.28}, "stiff_vibrations_per_cm": [2972], "bonded_neighbours_Å": {"H83": "Cl86 1.28", "Cl86": "H83 1.28"}, "loewdin_charges_e": {"H83": 0.28, "Cl86": -0.19, "mean of all atoms": 0.05}, "homo_lumo_gap_eV": {"r²SCAN+rVV10": 7.77, "HSE06-D3(BJ)": 8.29}}]}, "structures": {"about": "Positions in Å of the reacting groups and the atoms that hold them, with the vacuum along +z. The slab is periodic in its plane, so two bonded atoms may be printed a cell apart. The minima and saddles are r²SCAN+rVV10's.", "the path's start": "Ge4 2.00 4.27 15.20; Ge5 6.00 4.27 15.21; Ge8 4.00 5.65 15.16; Ge20 4.00 7.07 13.19; H83 3.99 6.61 16.37; Si85 4.09 7.14 19.18; Cl86 5.78 6.08 18.82; Cl87 2.46 5.94 18.96; Cl88 4.14 7.85 21.07; H89 3.99 8.26 18.24", "the saddle": "Ge4 1.96 4.23 15.21; Ge5 6.07 4.23 15.23; Ge8 4.02 5.56 15.20; Ge20 4.00 7.10 13.27; H83 4.72 6.21 16.84; Si85 3.32 6.70 17.60; Cl86 5.95 6.13 18.12; Cl87 2.79 5.20 18.86; Cl88 3.73 8.48 18.50; H89 2.09 7.01 16.84", "the path's end": "Ge4 1.98 4.21 15.15; Ge5 6.01 4.22 15.19; Ge8 4.00 5.60 15.24; Ge20 4.00 7.09 13.28; H83 6.33 4.46 18.85; Si85 3.70 6.29 17.50; Cl86 7.62 4.37 18.91; Cl87 3.88 4.53 18.58; Cl88 5.04 7.59 18.36; H89 2.34 6.80 17.79"}, "run_times": ["relaxations with the learned potential PET-MAD and D3(BJ) (84 atoms): 24 s on 8 vCPUs (AMD EPYC).", "search for the step's paths with the learned potential PET-MAD and D3(BJ) (89 atoms): 2,526 s on 16 vCPUs (AMD EPYC).", "r²SCAN+rVV10 relaxation in our DFT code, with the learned potential PET-MAD choosing the steps, 9 runs (84 to 89 atoms): 66 to 199 s each on 16 vCPUs (AMD EPYC, Intel Xeon).", "r²SCAN+rVV10 single point in our DFT code, with a search for lower electronic states, 12 runs (84 to 89 atoms): 120 to 411 s each on 16 vCPUs (AMD EPYC, Intel Xeon, Intel Xeon Platinum 8488C).", "r²SCAN+rVV10 relaxation of a molecule in our DFT code, with the learned potential PET-MAD choosing the steps, 2 runs (2 to 5 atoms): 15 to 19 s each on 8 vCPUs (AMD EPYC).", "r²SCAN+rVV10 single point of a molecule in our DFT code, with a search for lower electronic states, 2 runs (2 to 5 atoms): 18 to 45 s each on 8 vCPUs (AMD EPYC, Intel Xeon).", "r²SCAN+rVV10 search for saddles and their ends in our DFT code, with the learned potential PET-MAD choosing the steps (89 atoms): 1,253 s on 16 vCPUs (AMD EPYC).", "search for the lowest product with the learned potential PET-MAD and D3(BJ) (89 atoms): 179 s on 16 vCPUs (Intel Xeon).", "rev-vdW-DF2 single point in our DFT code, with a search for lower electronic states, 2 runs (84 to 87 atoms): 66 to 86 s each on 16 vCPUs (AMD EPYC).", "RPBE single point in our DFT code, with a search for lower electronic states, 2 runs (84 to 87 atoms): 82 to 137 s each on 16 vCPUs (AMD EPYC, Intel Xeon).", "HSE06-D3(BJ) single point in our DFT code, with a search for lower electronic states (87 atoms): 27 s on one H100.", "ωB97M-V single point in our DFT code, with a search for lower electronic states (87 atoms): 65 s on one H100.", "rev-vdW-DF2 single point of a molecule in our DFT code, with a search for lower electronic states, 2 runs (2 to 5 atoms): 12 to 20 s each on 8 vCPUs (AMD EPYC, Intel Xeon).", "RPBE single point of a molecule in our DFT code, with a search for lower electronic states, 2 runs (2 to 5 atoms): 7 to 12 s each on 8 vCPUs (AMD EPYC, Intel Xeon).", "HSE06-D3(BJ) single point of a molecule in our DFT code, with a search for lower electronic states, 2 runs (2 to 5 atoms): 16 to 20 s each on 8 vCPUs (AMD EPYC, Intel Xeon).", "ωB97M-V single point of a molecule in our DFT code, with a search for lower electronic states, 2 runs (2 to 5 atoms): 56 to 86 s each on 8 vCPUs (AMD EPYC, Intel Xeon).", "HSE06-D3(BJ) single point in our DFT code, with a search for lower electronic states (84 atoms): 19 s on one H200.", "ωB97M-V single point in our DFT code, with a search for lower electronic states (84 atoms): 58 s on one H200.", "rev-vdW-DF2 single points on 4 structures in our DFT code, with a search for lower electronic states (89 atoms): 833 s on 16 vCPUs (Intel Xeon).", "RPBE single points on 4 structures in our DFT code, with a search for lower electronic states (89 atoms): 1,007 s on 16 vCPUs (Intel Xeon).", "HSE06-D3(BJ) single points on 4 structures in our DFT code, with a search for lower electronic states (89 atoms): 95 s on one H100.", "ωB97M-V single points on 4 structures in our DFT code, with a search for lower electronic states (89 atoms): 253 s on one H100.", "r²SCAN+rVV10 force constants by finite differences in our DFT code, 5 runs (84 to 89 atoms): 658 to 2,180 s each on 16 vCPUs (AMD EPYC, Intel Xeon Platinum 8488C).", "r²SCAN+rVV10 force constants by finite differences in our DFT code, 2 runs (2 to 5 atoms): 65 to 74 s each on 8 vCPUs (AMD EPYC, Intel Xeon).", "single points of a molecule or a capped cluster in HSE06-D3(BJ), ωB97M-V, r²SCAN+rVV10, in a triple-zeta basis, in our DFT code, 7 runs (2 to 19 atoms): 5 to 88 s each on 8 vCPUs (AMD EPYC, Intel Xeon).", "CCSD(T) of a molecule or a capped cluster in a triple-zeta basis, with MP2 in a quadruple-zeta one, in our DFT code (14 atoms): 47 s on 16 vCPUs (AMD EPYC).", "CCSD(T) of a molecule or a capped cluster in a triple-zeta basis, with MP2 in a quadruple-zeta one, in our DFT code, 2 runs (2 to 5 atoms): 7 to 10 s each on 8 vCPUs (AMD EPYC, Intel Xeon).", "CCSD(T) of a molecule or a capped cluster in a triple-zeta basis, with MP2 in a quadruple-zeta one, in our DFT code, 4 runs (17 to 19 atoms): 54 to 255 s each on 32 vCPUs (AMD EPYC, Intel Xeon)."]}